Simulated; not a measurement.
{"material": "amorphous SiO₂/largely crystalline HfO₂ with an oxide layer of 75% Ca and 25% Li", "family": "dipole layers between amorphous silica and largely crystalline hafnia", "design": {"dopant": "Ca", "codopant": "Li", "share": 25}, "added_cations_1e14_per_cm2": {"Ca": 5.44, "Li": 1.81}, "method": "Learned potentials made this structure. NEP89 quenched the two films, and PET-MAD relaxed them, and then, with every mass set to 25 u, melted the middle of the stack at 5000 K, held it at 3200 K for 4.5 ps, cooled it to 1400 K in 9 ps and then to 100 K, and relaxed it. r²SCAN at 500 eV (PAW, Γ point, dipole correction) then relaxed it for up to 12 steps, towards 0.12 eV/Å. Atoms tagged 0 stayed where the potentials put them, and those tagged 2 moved as one body. The undoped stacks' and crystalline oxides' values were calculated beforehand in the DFT code, with the same PAW files. A threshold shift is the vacuum step of a blank, which is the same stack with a layer of HfO₂, less this stack's.", "check_against_measurements": "This method missed its check: for six elements, differences between mean shifts were 0.32 V off, where 0.25 was allowed and predicting no change gives 0.44. That supports a large change's direction, and not its size. The other quantities are unchecked. No measured shift was compared for Ca. No measured shift was compared for Li.", "limits": "There is no silicon channel, gate metal or fixed charge, and the layer was put at the interface by hand. The potentials have no explicit long-range electrostatics. PET-MAD's energies favour large dipoles more than r²SCAN's do, so it probably exaggerates differences between layers. The slab's free faces can set its gap. The melt's height is fixed by an assumed volume for each oxide, which the added thickness mostly repeats.", "note": "This is one small glass. Its step scatters from glass to glass by 0.6 to 1.2 V, depending on the layer, so only the mean of many is a prediction. A state's shares are as the DFT code divides it among the atoms, and another division would give other shares.", "zero_of_the_shifts": "The blank only adds HfO₂ to HfO₂, which should shift nothing, yet its vacuum step lies 0.26 ± 0.05 V from that of the stack with no layer, for an unknown cause. So the zero of these shifts is unsure by about that much, and those from the blank were mostly more negative than the measured ones.", "threshold_shift_of_all_cells_V": {"mean": -0.834, "standard_error": 0.082, "cells": 124, "mean_from_the_stack_with_no_layer": -0.563}, "r2SCAN": {"vacuum_step_hafnia_less_silica_eV": -1.062, "slab_gap_eV": 3.993, "highest_filled_state_shares": {"O": 0.94, "Si": 0.04, "Hf": 0.0, "Li": 0.0, "Ca": 0.01}, "lowest_empty_state_shares": {"O": 0.45, "Si": 0.02, "Hf": 0.5, "Li": 0.0, "Ca": 0.03}, "threshold_shift_V": -0.498, "largest_force_left_eV_per_angstrom": 0.113, "dopants": {"Ca": {"effective_coordination_number": 4.89, "oxygen_bond_angstrom": 2.37, "share_of_its_oxygens_on_Si": 0.62, "share_of_its_oxygens_on_Hf": 0.59}, "Li": {"effective_coordination_number": 3.35, "oxygen_bond_angstrom": 1.886, "share_of_its_oxygens_on_Si": 0.86, "share_of_its_oxygens_on_Hf": 0.43}}, "Si_O_Si_bridges": 39, "oxygens_on_one_Si": 18, "O_O_bonds": 0}, "structure_from_the_learned_potentials": {"cell_angstrom": [10.5, 10.5, 28.0], "elements": "O O Si O O O O Si Si O O Si O O O Si O O Si Si Si O O Si O O O Si O O Si Si O O O O O Si Si O O O Si Si O O Si O O Si O O O O O O O O O Si O Si Si O O O O Si Si O O Si O Hf O Hf O Hf Hf O O Hf Hf O O O O Hf O O O O O O O Hf O Hf O Hf O Hf O O Hf O O Hf O O O Hf O Hf O O O O O Hf O O O Hf O O O O Hf Hf O Hf Hf Hf O O O Hf O O O O O Hf Li Ca O Ca O O Li O Ca O Ca Ca Ca O O", "tags": "011101000101001110010010000011001100010010101110111010100001101011110111112211121121222211222112111112122111222222221111121112121221121222211222111111111111111", "positions_angstrom": [[2.293, 9.936, 7.009], [7.147, 0.37, 10.278], [5.425, 9.333, 15.58], [1.48, 3.773, 9.094], [10.026, 10.475, 7.215], [9.915, 6.795, 12.1], [7.614, 9.796, 5.906], [3.198, 8.731, 6.415], [0.568, 2.601, 8.482], [2.107, 1.498, 18.426], [9.346, 1.275, 5.118], [3.43, 1.33, 10.878], [1.461, 1.271, 8.49], [9.196, 4.045, 5.249], [9.766, 4.64, 10.77], [6.927, 5.698, 9.443], [1.871, 0.851, 10.994], [6.15, 9.936, 8.061], [1.002, 10.329, 7.909], [8.814, 3.464, 10.273], [3.392, 6.002, 7.291], [3.493, 7.612, 7.568], [7.756, 8.75, 11.847], [0.441, 7.893, 5.615], [5.853, 1.203, 6.1], [0.282, 7.858, 7.256], [1.754, 5.787, 7.358], [6.083, 5.442, 6.557], [6.277, 6.048, 13.539], [4.421, 0.445, 9.881], [0.398, 6.431, 8.067], [9.341, 2.633, 6.038], [8.205, 6.605, 9.89], [4.206, 6.401, 14.683], [2.081, 8.043, 5.343], [0.166, 2.857, 6.94], [4.703, 9.292, 5.933], [2.936, 4.273, 9.616], [6.062, 10.117, 6.445], [10.09, 9.16, 5.034], [6.51, 3.029, 13.606], [6.029, 2.026, 8.56], [5.055, 7.17, 13.526], [9.2, 10.286, 5.809], [0.849, 9.522, 9.321], [9.705, 2.459, 9.39], [0.782, 10.071, 10.862], [9.614, 5.577, 7.471], [3.641, 2.912, 10.328], [7.877, 2.207, 13.156], [8.114, 2.873, 11.628], [6.267, 6.156, 8.0], [4.051, 7.568, 12.35], [4.55, 5.86, 6.09], [4.054, 1.183, 12.346], [10.116, 6.56, 5.103], [7.469, 5.895, 5.784], [5.995, 3.833, 6.561], [8.076, 2.392, 7.018], [5.925, 0.521, 9.244], [2.839, 5.438, 10.695], [9.087, 5.544, 5.894], [8.089, 10.236, 11.497], [3.85, 4.76, 8.261], [9.719, 10.498, 11.199], [1.412, 9.006, 11.886], [5.795, 5.611, 10.556], [9.605, 6.254, 10.65], [6.465, 2.39, 7.043], [7.542, 4.124, 9.461], [0.34, 6.665, 9.639], [0.447, 8.308, 15.587], [6.334, 4.52, 19.225], [8.239, 0.402, 18.715], [4.63, 0.499, 20.957], [8.122, 1.761, 22.536], [1.242, 4.345, 17.563], [10.366, 5.468, 16.466], [2.685, 3.5, 16.183], [6.368, 2.912, 22.965], [5.418, 0.436, 15.227], [4.936, 8.735, 18.307], [9.868, 4.347, 21.434], [8.004, 0.746, 16.645], [4.63, 5.749, 20.951], [9.875, 0.47, 22.91], [1.119, 0.504, 20.952], [4.624, 7.008, 22.533], [4.207, 5.138, 16.746], [1.756, 5.318, 15.422], [9.878, 8.162, 22.963], [8.126, 8.477, 21.15], [4.627, 8.476, 21.144], [6.646, 3.739, 16.387], [4.25, 2.543, 17.291], [4.623, 1.761, 22.536], [7.127, 2.134, 18.552], [4.566, 5.494, 18.784], [6.695, 9.546, 19.33], [6.122, 1.716, 16.721], [3.447, 7.146, 18.19], [1.12, 1.762, 22.535], [0.98, 7.504, 16.98], [1.119, 3.228, 21.143], [1.121, 7.012, 22.53], [6.392, 8.772, 16.72], [0.076, 9.853, 15.94], [9.888, 1.611, 15.975], [6.379, 0.471, 22.908], [4.622, 3.223, 21.141], [2.872, 5.719, 22.895], [9.875, 9.599, 21.436], [8.118, 5.754, 20.952], [2.871, 4.342, 21.431], [8.12, 3.227, 21.145], [1.114, 5.752, 20.95], [5.165, 0.338, 17.884], [2.996, 4.028, 19.381], [9.075, 2.182, 14.215], [5.484, 4.632, 14.998], [5.875, 7.037, 18.794], [2.872, 8.159, 22.961], [3.25, 9.815, 19.244], [3.947, 1.35, 19.019], [8.773, 5.878, 17.643], [6.373, 5.719, 22.909], [9.591, 9.474, 19.248], [6.372, 8.161, 22.966], [2.907, 6.916, 16.222], [6.378, 9.594, 21.439], [8.13, 0.504, 20.954], [0.937, 3.013, 18.963], [8.005, 4.026, 18.143], [6.371, 4.346, 21.435], [3.97, 8.825, 16.233], [9.87, 2.913, 22.963], [2.872, 0.47, 22.903], [8.124, 7.009, 22.537], [2.871, 2.911, 22.961], [5.62, 8.597, 14.122], [10.045, 1.509, 18.139], [1.124, 8.479, 21.139], [9.869, 5.72, 22.905], [2.875, 9.595, 21.436], [4.926, 1.764, 13.824], [5.778, 3.535, 11.28], [9.406, 3.651, 16.472], [1.094, 9.896, 18.295], [4.036, 3.409, 14.632], [1.307, 2.168, 15.713], [4.3, 6.622, 10.738], [7.589, 0.666, 12.773], [8.256, 7.442, 13.43], [1.807, 8.129, 14.659], [8.042, 7.493, 19.048], [3.062, 9.668, 13.205], [1.709, 6.802, 12.294], [9.812, 7.18, 15.162], [9.68, 3.935, 19.353]]}, "structure_after_r2SCAN": {"cell_angstrom": [10.5, 10.5, 28.0], "elements": "O O Si O O O O Si Si O O Si O O O Si O O Si Si Si O O Si O O O Si O O Si Si O O O O O Si Si O O O Si Si O O Si O O Si O O O O O O O O O Si O Si Si O O O O Si Si O O Si O Hf O Hf O Hf Hf O O Hf Hf O O O O Hf O O O O O O O Hf O Hf O Hf O Hf O O Hf O O Hf O O O Hf O Hf O O O O O Hf O O O Hf O O O O Hf Hf O Hf Hf Hf O O O Hf O O O O O Hf Li Ca O Ca O O Li O Ca O Ca Ca Ca O O", "tags": "011101000101001110010010000011001100010010101110111010100001101011110111112211121121222211222112111112122111222222221111121112121221121222211222111111111111111", "positions_angstrom": [[2.293, 9.936, 7.009], [7.221, 0.454, 10.254], [5.675, 9.663, 15.294], [1.458, 3.79, 9.086], [10.026, 10.475, 7.215], [9.985, 6.74, 12.117], [7.614, 9.796, 5.906], [3.198, 8.731, 6.415], [0.568, 2.601, 8.482], [2.414, 1.91, 18.112], [9.346, 1.275, 5.118], [3.514, 1.388, 10.798], [1.461, 1.271, 8.49], [9.196, 4.045, 5.249], [9.783, 4.626, 10.724], [6.938, 5.679, 9.438], [2.034, 0.742, 11.032], [6.15, 9.936, 8.061], [1.002, 10.329, 7.909], [8.812, 3.485, 10.191], [3.392, 6.002, 7.291], [3.493, 7.612, 7.568], [7.903, 8.822, 11.697], [0.441, 7.893, 5.615], [5.853, 1.203, 6.1], [0.282, 7.858, 7.256], [1.754, 5.787, 7.358], [6.083, 5.442, 6.557], [6.522, 6.352, 13.369], [4.48, 0.417, 9.878], [0.398, 6.431, 8.067], [9.341, 2.633, 6.038], [8.202, 6.585, 9.934], [4.456, 6.768, 14.487], [2.081, 8.043, 5.343], [0.166, 2.857, 6.94], [4.703, 9.292, 5.933], [2.916, 4.296, 9.592], [6.062, 10.117, 6.445], [10.09, 9.16, 5.034], [6.685, 3.088, 13.628], [6.029, 2.026, 8.56], [5.289, 7.463, 13.273], [9.2, 10.286, 5.809], [0.898, 9.499, 9.3], [9.706, 2.439, 9.364], [0.845, 10.037, 10.836], [9.614, 5.577, 7.471], [3.643, 2.916, 10.184], [8.022, 2.293, 13.071], [8.069, 2.902, 11.516], [6.267, 6.156, 8.0], [4.242, 7.745, 12.104], [4.55, 5.86, 6.09], [4.225, 1.435, 12.231], [10.116, 6.56, 5.103], [7.469, 5.895, 5.784], [5.995, 3.833, 6.561], [8.076, 2.392, 7.018], [5.98, 0.529, 9.24], [2.837, 5.427, 10.705], [9.087, 5.544, 5.894], [8.211, 10.329, 11.433], [3.85, 4.76, 8.261], [9.835, 10.601, 11.14], [1.406, 8.944, 11.85], [5.797, 5.538, 10.538], [9.629, 6.24, 10.659], [6.465, 2.39, 7.043], [7.58, 4.138, 9.335], [0.333, 6.679, 9.629], [0.74, 8.685, 15.404], [6.621, 4.888, 18.972], [8.535, 0.783, 18.447], [4.928, 0.887, 20.676], [8.42, 2.148, 22.255], [1.552, 4.746, 17.278], [10.634, 5.8, 16.208], [2.945, 3.85, 15.908], [6.666, 3.3, 22.684], [5.673, 0.759, 14.991], [5.248, 9.109, 18.028], [10.166, 4.734, 21.153], [8.292, 1.084, 16.384], [4.927, 6.136, 20.671], [10.172, 0.858, 22.63], [1.416, 0.892, 20.672], [4.922, 7.396, 22.252], [4.438, 5.49, 16.515], [1.986, 5.708, 15.092], [10.175, 8.549, 22.682], [8.423, 8.864, 20.869], [4.924, 8.863, 20.864], [6.93, 4.164, 16.176], [4.545, 2.89, 16.947], [4.92, 2.148, 22.255], [7.417, 2.506, 18.254], [4.871, 5.882, 18.533], [6.995, 9.915, 19.047], [6.446, 2.085, 16.396], [3.743, 7.521, 17.982], [1.417, 2.149, 22.254], [1.28, 7.914, 16.797], [1.416, 3.616, 20.863], [1.419, 7.399, 22.249], [6.685, 9.09, 16.396], [0.361, 10.235, 15.717], [10.192, 1.935, 15.737], [6.676, 0.858, 22.627], [4.919, 3.61, 20.86], [3.169, 6.107, 22.615], [10.172, 9.986, 21.156], [8.415, 6.142, 20.672], [3.168, 4.729, 21.15], [8.417, 3.615, 20.865], [1.411, 6.14, 20.669], [5.496, 0.718, 17.602], [3.284, 4.392, 19.103], [9.328, 2.413, 13.978], [5.706, 5.008, 14.821], [6.193, 7.405, 18.49], [3.17, 8.546, 22.681], [3.56, 10.214, 18.959], [4.258, 1.72, 18.709], [9.059, 6.24, 17.385], [6.67, 6.107, 22.628], [9.888, 9.854, 18.981], [6.67, 8.548, 22.686], [3.171, 7.287, 16.026], [6.675, 9.982, 21.158], [8.428, 0.891, 20.674], [1.261, 3.417, 18.704], [8.282, 4.397, 17.887], [6.668, 4.733, 21.155], [4.249, 9.169, 16.02], [10.167, 3.3, 22.682], [3.17, 0.857, 22.623], [8.421, 7.396, 22.256], [3.168, 3.298, 22.68], [5.782, 8.934, 13.823], [10.34, 1.877, 17.884], [1.422, 8.866, 20.858], [10.166, 6.108, 22.625], [3.173, 9.982, 21.156], [4.977, 2.037, 13.762], [5.744, 3.466, 11.285], [9.691, 4.001, 16.202], [1.391, 10.3, 18.063], [4.236, 3.846, 14.322], [1.581, 2.532, 15.421], [4.305, 6.606, 10.633], [7.796, 0.72, 12.759], [8.467, 7.705, 13.392], [2.1, 8.484, 14.491], [8.359, 7.885, 18.759], [3.215, 9.773, 12.872], [1.781, 6.785, 12.453], [10.122, 7.556, 14.969], [9.998, 4.315, 19.072]]}, "run_times": ["melt and quench of 2 cells with the learned potential PET-MAD, 64 runs (159 atoms): 1,928 to 5,851 s each on 4 vCPUs (AMD EPYC, Intel Xeon).", "r²SCAN relaxation, 124 runs (159 atoms): 124 to 1,254 s each on 16 vCPUs (AMD EPYC, Intel Xeon).", "HSE06 single point, 4 runs (159 atoms): 362 to 1,818 s each on 16 vCPUs (AMD EPYC, Intel Xeon)."]}